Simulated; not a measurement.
{"formula": "SnGe3O8", "space_group": "Immm", "property": "point defect", "of": {"defect": "interstitial H"}, "method": {"name": "DD-RSH-CAM supercell at one k-point, with the atoms relaxed from where r²SCAN left them after a search in PBEsol, and corrected for its size, with r²SCAN's changes of energy in a larger supercell of 252 atoms", "program": "VASP 6.6.1, with our DFT code for the band gap and the permittivities, and pydefect 0.10.1 for the correction", "known_error": "Hydrogen's levels were 0.13 eV from measured ones on average in eight semiconductors, though in wide gaps it came out deep where a shallow state is also seen; those tests had no larger supercell and no relaxation in the hybrid."}, "notes": ["Charges from +1 to −1 were calculated, in a supercell of 96 atoms whose images lie 10.8 Å apart. There, at one mean-value k-point, away from Γ, VASP relaxed 14 defect structures with PBEsol, and then, with r²SCAN, the best at each charge that the defect held. A relaxation stops, often at its first step in the second functional, once it is predicted to gain under 4 meV more in the first or 8 meV in the second, and that gain is counted. One that runs out of steps may have up to 50 meV left. The size correction (after Kumagai and Oba) uses a static permittivity of 10.8 to 19.6 by axis.", "Only its likeliest places were calculated, so a lower one may have been missed. Only the nearest neighbours are listed, so longer bonds may be left out.", "The remaining notes are on the crystal's structure and ground state.", "The gap of an oxide of Zn, Cd, In or tetravalent Sn in r²SCAN is often half the real one."], "caution": "Some of these results are doubtful; see the notes after them.", "values": {"host_band_gap_eV": 4.66, "stable_charges": [1, 0], "transition_levels": [{"charges": "+1/0", "above_valence_band_eV": 4.64, "below_conduction_band_eV": 0.02, "kind": "shallow donor"}]}, "structure": {"cell": {"a": 5.914, "b": 6.322, "c": 6.424}, "sites": [["Sn", "2a", 0, 0, 0], ["Ge", "2b", 0, 0.5, 0.5], ["Ge", "4f", 0.2527, 0.5, 0], ["O", "4i", 0, 0, 0.3144], ["O", "4j", 0.5, 0, 0.3107], ["O", "8n", 0.2667, 0.1998, 0]], "relaxed_in": "r²SCAN", "starting_structure": "an ordered model of a disordered alloy, made by putting other elements into a structure from the Materials Project or the Crystallography Open Database and relaxing it with the learned potential PET-OMat"}, "ground_state": {"method": "r²SCAN", "program": "our DFT code", "energy_above_hull_meV_per_atom": 42, "magnetic_order": "none"}, "notes_on_the_results": {"notes": ["VASP then relaxed the perfect cell and two of the defect's structures in DD-RSH-CAM, on the same lattice. The perfect cell's atoms moved by up to 0.01 Å, which gained 0.10 eV, and the defect's structures were given the same moves beforehand. The valence-band top is the perfect cell's highest level, moved by r²SCAN's step from its k-point to the true top. The gap of 4.66 eV is DD-RSH-CAM's by our DFT code on r²SCAN's structure, plus the 0.06 eV by which relaxing widened it at the cell's k-point. These values leave out spin–orbit coupling, which hardly changes the ground state's gap. DD-RSH-CAM's share of exact exchange falls from 100% at short range to 24% at long range, which is the inverse of the crystal's electronic permittivity, and is half way between at 0.3 Å.", "With r²SCAN, VASP also relaxed the states that are stable or nearly so in a larger supercell, of 252 atoms whose images lie 14.1 Å apart, and corrected them likewise. That changed their energies by 0.00 eV at +1. DD-RSH-CAM wasn't run in that cell, and its energies at those charges are given the same changes.", "As the Fermi level rises through the gap, the defect's charge goes from +1 to 0. (+1/0) is shallow: no deeper state of its electron was found, and a hydrogen-like model with a calculated band mass of 0.25 free-electron masses binds it by roughly 0.017 eV. No negative state was found to be stable in the gap.", "Counting from the valence-band top, the study from r²SCAN's energies, in HSE06's gap of 3.3 eV, has (+1/0) shallow, about 0.017 eV from the conduction-band bottom by a hydrogen-like model.", "At a charge of +1, it has 1 O at 0.96 Å.", "In DD-RSH-CAM some of the charge is in a band at a charge of 0, so that state is left out.", "The defect's own relaxation in DD-RSH-CAM gained 0.05 eV at +1.", "From H₂ gas at 1000 K and 1 bar, whatever else that would form, H⁺ costs −3.05 eV with the Fermi level at the valence-band top.", "These further numbers aren't settled. A state at a charge of 0 isn't counted, since some of the charge is in a band. If it is counted, then by DD-RSH-CAM's own states, at +1 and 0, (+1/0) lies 0.50 eV inside the conduction band. The energy of so spread an electron depends on the cell. At its one k-point, the perfect crystal's lowest empty level lies 1.09 eV above the conduction-band bottom, and the electron gains up to 0.44 eV by exchange with itself.", "A shallow level's depth isn't the hybrid's own, since the model takes its mass and permittivity from the study in r²SCAN. In our tests on nine oxides of Zn, Cd or main-group metals, DD-RSH-CAM's gap was always wider than the measured one, by 0.7 eV on average. So this gap may be too wide, and levels may lie nearer one edge or both than is given."]}, "run_times": {"this_property": ["Our DFT code, r²SCAN DFPT permittivity and Born charges with their ground state (12 atoms, 5×5×5 k-mesh, further k-points of its own for the field's response): 19 s on 16 vCPUs (AMD EPYC).", "Our DFT code, RPA@r²SCAN dielectric matrix at one q-point with its ground state (12 atoms, 4 k-points, 1,078 empty bands, 150 eV screening cutoff): 12 s on 16 vCPUs (AMD EPYC).", "Our DFT code, DD-RSH-CAM single point (12 atoms, 108 k-points): 33 s on 16 vCPUs (AMD EPYC).", "Our DFT code, r²SCAN single point (12 atoms, 72 k-points): 5 s on 4 vCPUs (Intel Xeon 6975P-C).", "Our DFT code, HSE06 single point (12 atoms, 108 k-points): 17 s on 16 vCPUs (AMD EPYC).", "Our DFT code, r²SCAN single point with band energies (12 atoms, 192 k-points, bands at 4 k-points): 6 s on 4 vCPUs (AMD EPYC 9R45).", "Our DFT code, r²SCAN DFPT Γ-point phonons, permittivity and Born charges with their ground state (12 atoms, 5×5×5 k-mesh, further k-points of its own for the field's response): 95 s on 4 vCPUs (Intel Xeon 6975P-C).", "pydefect, finite-size charge corrections, 18 runs: 2 to 3 s each on 4 vCPUs (AMD EPYC), summing to 44 s.", "Its runs, timed or not, include those on the perfect crystal, and the semilocal search for the defect's structures."]}}